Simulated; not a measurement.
{"formula": "Ti4Se5S", "space_group": "C2/m", "property": "optical response and colour of a metal", "method": {"name": "r²SCAN", "program": "dft", "known_error": "In our tests on 21 metals, its reflectance near 633 nm missed the measured one by 4 percentage points in the median, but by 19 to 28 in copper, TiN and AuAl₂, and in an earlier test by 38 in VN."}, "notes": ["The spectrum is that of independent particles, without local fields or spin–orbit coupling. The free electrons' damping isn't calculated, but taken as 0.1 eV. The transitions between bands are smeared by 0.1 eV, and their lifetimes, which would smooth peaks and dips, are left out.", "A reflectance is a flat surface's at normal incidence, and the colour is that of its mirror reflection in daylight. They and ε are means over polarisations. The film is free-standing and has that mean ε, and the sunlight is AM1.5G. The sphere is far smaller than the wavelength, and a value for a range is a mean over photon energy. The dip is the lowest clear local minimum from 390 to 750 nm, and its place is only rough.", "The lowest plasmon is taken as the first energy at which ε₁ rises through zero with an ε₂ under 2, or under 5 if that zero is sharp. The strongest peak of energy loss can lie far higher. Over 8 eV ε₁ often grazes zero, so the plasmon can be many eV wide, and another zero could have counted. Its energy hasn't been tested against measurement."], "values": {"unscreened_plasma_energy_of_free_electrons_eV": 2.43, "least_unscreened_plasma_energy_over_polarisations_eV": 1.29, "polarisation_of_plasmon_and_onset": "in the direction in which the crystal conducts best", "lowest_plasmon_eV": 20.25, "interband_onset_eV": null, "reflectance_percent": {"450 nm": 28, "550 nm": 42, "633 nm": 47, "650 nm": 47}, "permittivity_at_633_nm": {"ε1": -0.56, "ε2": 13}, "dip_in_reflectance": {"wavelength_nm": 440, "reflectance_percent": 28}, "interband_ε2": {"0.5 eV": 8.7, "0.75 eV": 14, "1 eV": 33, "1.25 eV": 34, "1.5 eV": 22, "2 eV": 13, "3 eV": 7.7, "5 eV": 7.0}, "plasmonic_quality_−ε1/ε2_at_633_nm": 0.04, "colour_CIELAB": {"L*": 71, "a*": 1, "b*": 16, "C*": 16}, "sunlight_absorbed_by_an_opaque_piece_percent": 51, "daylight_through_a_10_nm_film_percent": 42, "width_of_hyperbolic_range_eV": 0.18, "absorption_of_a_small_sphere_in_water_um2_per_um3": {"400 to 700 nm": 21, "700 to 1350 nm": 5.9}, "mean_interband_ε2_from_800_to_2500_nm": 24}, "structure": {"cell": {"a": 15.746, "b": 3.55, "c": 7.215, "beta": 102.02}, "sites": [["Ti", "4i", 0.1538, 0, 0.5762], ["Ti", "4i", 0.5001, 0, 0.7291], ["Se", "2a", 0, 0, 0], ["Se", "4i", 0.3292, 0, 0.6724], ["Se", "4i", 0.3362, 0, 0.1695], ["S", "2c", 0, 0, 0.5]], "relaxed_in": "r²SCAN", "starting_structure": "a calculated one from the Alexandria database"}, "ground_state": {"method": "r²SCAN", "program": "dft", "energy_above_hull_meV_per_atom": 95, "magnetic_order": "none"}, "notes_on_the_results": {"notes": ["The free electrons' plasma energy is 2.43 eV (3.5 along b, 2.0 at 3° from a and 1.3 nearly perpendicular to the ab plane). The plasmon is given for light polarised in the direction in which the crystal conducts best. That polarisation's ε₁ first rises through zero at 0.70 eV, but with an ε₂ of 14 that is too damped to count as a plasmon. The lowest zero that is sharp, or has little loss, is the plasmon at 20.25 eV.", "Up to 8 eV, the mean ε₂ of the transitions between bands has local peaks of 38 at 1.1 eV and 10 at 4.0 eV. For light polarised in the direction in which the crystal conducts best, the ε₂ of the transitions between bands is already over 1 at 0.3 eV, the lowest energy that is looked at, so no onset is given. A clear window, in which it stays under 1 just above the plasmon, is looked for only where the plasmon lies under 5 eV.", "At 633 nm, by axis, ε is −1.1 + 17i along b, −0.87 + 11i nearly perpendicular to the ab plane and 0.25 + 11i at 6° from a. Depending on the polarisation, the reflectance runs from 44 to 52%, a contrast of 8 points.", "Between 0.5 and 5 eV, a small sphere of it in water absorbs with its most prominent peak at 2.44 eV, where its cross-section for each volume is 26 μm² per μm³ and ε is −0.22 + 6.8i for the polarisation that absorbs most. By 5 eV that cross-section has risen further, to 63. The sphere's plasmon needs ε₁ near −3.5 and a small ε₂.", "From 0.37 eV to 0.55 eV the crystal is hyperbolic: ε₁ is negative for one polarisation and positive for another, and in both larger in size than ε₂. The loss matters least at 0.41 eV, where ε is −50 + 31i along b and 16 + 10i perpendicular to the ab plane. Its lower end is set by the positive ε₁, and just beyond it ε is 12 + 14i perpendicular to the ab plane. Its upper end is set by the negative ε₁, and just beyond it ε is −17 + 17i along b."]}, "run_times": {"this_property": ["r²SCAN single point with independent-particle optics (10 atoms, 288 k-points, 144-point k-mesh for the optics, 146 bands, k·p interpolation between the k-points): 2.1 min on 4 vCPUs (AMD EPYC)."]}}